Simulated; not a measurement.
{"formula": "K3In3RuO8", "space_group": "R-3m", "property": "orbital make-up of the electronic states", "method": {"name": "r²SCAN, with Löwdin's projections of the states", "program": "our DFT code", "known_error": "In our tests on 61 crystals, our DFT code and VASP agreed within 0.05 eV on a centre and 1 point on a share nine times in ten, but another choice of orbitals often changes a share by 10 to 60% of itself, and typically moves a centre by 0.1 eV, or by 0.3 for an early metal's d and 0.7 for a metal's p."}, "notes": ["Our DFT code projects the states on free atoms' orbitals, made orthogonal by Löwdin's method, and our own script averages over energy, so counts and shares are approximate.", "A shell's centre is the mean energy of the middle 80% of its filled states, over all its element's atoms, and its marks are the means around their 10% and 90% points. Its count includes its share of the bonds, so a formally empty shell has one too.", "What a shell has below the lowest energy that is counted, as in the 2s bands of N, O and F, is left out, so its count can be short.", "Energies are from the valence-band top, and states are counted down to −12 eV, or −17 for K 3p and In 5s. A shell may have gaps between its marks, so its centre is a mean and needn't be a level. Weight in a distant band can pull a mark far out, and the centre too.", "The shares of the highest filled and the lowest empty state are means over any states that are degenerate with them. Those within 0.3 eV can differ, since a flatter band nearby can outweigh that state.", "The rest of the states lies in shells that aren't named, such as most elements' outer s, or in no orbital, as between the atoms. Most metals' empty p shells aren't projected on, so their neighbours' counts and shares take in part of that weight.", "These states are calculated without spin–orbit coupling, which would split In 5p.", "The remaining notes are on the crystal's structure and ground state.", "r²SCAN can choose the wrong magnetic order, or give one to a crystal that really has none."], "caution": "The crystal's structure or ground state is in some doubt; see the notes after the results.", "structure": {"cell": {"a": 6.496, "c": 18.449}, "sites": [["K", "9d", 0.5, 0, 0.5], ["In", "9e", 0.5, 0, 0], ["Ru", "3a", 0, 0, 0], ["O", "6c", 0, 0, 0.2725], ["O", "18h", 0.1549, 0.8451, 0.0574]], "relaxed_in": "r²SCAN", "starting_structure": "a calculated one from the Alexandria database"}, "values": {"filled_shells": {"K 3p": {"electrons_per_atom": 5.9, "centre_eV": -13.82, "lower_mark_eV": -14.4, "upper_mark_eV": -13.5}, "In 5s": {"electrons_per_atom": 0.6, "centre_eV": -6.04, "lower_mark_eV": -6.8, "upper_mark_eV": -3.5}, "In 5p": {"electrons_per_atom": 0.7, "centre_eV": -4.5, "lower_mark_eV": -5.9, "upper_mark_eV": -2.7}, "Ru 4d": {"electrons_per_atom": 5.8, "centre_eV": -3.65, "lower_mark_eV": -6.3, "upper_mark_eV": -0.3}, "O 2p": {"electrons_per_atom": 5.0, "centre_eV": -3.59, "lower_mark_eV": -5.9, "upper_mark_eV": -2.1}}, "shares_within_0.3_eV_of_the_valence_band_top_percent": {"Ru 4d": 64, "O 2p": 28, "In 5s": 3, "In 5p": 1, "the rest": 3}, "shares_within_0.3_eV_of_the_conduction_band_bottom_percent": {"Ru 4d": 74, "O 2p": 19, "In 5s": 4, "In 5p": 2, "the rest": 2}, "shares_of_the_highest_filled_state_percent": {"Ru 4d": 67, "O 2p": 29, "In 5p": 1, "In 5s": 1, "the rest": 2}, "shares_of_the_lowest_empty_state_percent": {"Ru 4d": 75, "O 2p": 14, "In 5s": 5, "In 5p": 2, "the rest": 4}, "other_spins_edge_below_the_valence_band_top_eV": 0.65, "other_spins_edge_above_the_conduction_band_bottom_eV": 1.11, "top_and_bottom_have_opposite_spins": false}, "ground_state": {"method": "r²SCAN", "program": "our DFT code", "energy_above_hull_meV_per_atom": 21, "magnetic_order": "ferromagnetic", "kind_of_order_is_decided_in_this_method": false}, "notes_on_the_results": {"notes": ["The highest energy at which K 3p holds most of the states is −13.49 eV, with no empty range between that and the next filled states.", "The remaining notes are on the crystal's structure and ground state.", "The magnetic order is undecided, since the lowest states are too close to rank with confidence.", "The gap depends on the order: in r²SCAN and on the same k-points, another state, with opposed spins and no net moment, has a gap that is 0.07 eV wider.", "Without a U, the gap in r²SCAN of a compound with moments on an open d shell can be several times too narrow.", "The ground state leaves out spin–orbit coupling, which is strong on Ru, and can change or remove the moments, and with them the order and any gap."]}, "run_times": {"this_property": ["Our DFT code, r²SCAN single point with density of states (15 atoms, 6×6×6 k-mesh, 11×11×11 k-mesh for the density of states, spin-polarised): 60 s on 16 vCPUs (Intel Xeon)."]}}